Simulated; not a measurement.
{"formula": "TmCd2", "space_group": "P6/mmm", "property": "plasma frequency and Fermi velocity", "method": {"name": "r²SCAN", "program": "Our DFT code and BoltzTraP2 26.3.1", "known_error": "In our tests on 28 metals, its plasma frequencies missed the measured ones by 13% in the median and were mostly too high, most of all in the magnets Fe and FeSn, at 1.7 and 2.6 times the measured."}, "notes": ["BoltzTraP2 interpolated the bands from 358 irreducible k-points. The sums over the Fermi surface are at 300 K, without spin–orbit coupling. The plasma frequency is Drude's, unscreened. All electrons are taken to have one mean free path λ, which isn't calculated. Correlations that make electrons heavier are left out.", "The remaining notes are on the crystal's structure and ground state.", "Tm is calculated as trivalent, with its 4f electrons held in the core, so their moment and levels are left out. Its PAW file is pslibrary's, regenerated with an added f projector that was set by agreement with VASP."], "structure": {"cell": {"a": 4.872, "c": 3.408}, "sites": [["Tm", "1a", 0, 0, 0], ["Cd", "2d", "1/3", "2/3", 0.5]], "relaxed_in": "r²SCAN", "starting_structure": "a measured one from the Crystallography Open Database"}, "values": {"plasma_frequency_eV": 5.81, "rms_fermi_velocity_1e5_m_per_s": 7.08, "resistivity_times_mean_free_path_1e-16_ohm_m2": 11.1, "lowest_plasma_frequency_eV": 5.21, "highest_plasma_frequency_eV": 6.86, "resistivity_times_mean_free_path_along_best_axis_1e-16_ohm_m2": 7.84, "resistivity_times_mean_free_path_along_worst_axis_1e-16_ohm_m2": 14.1}, "ground_state": {"method": "r²SCAN", "program": "our DFT code", "energy_above_hull_meV_per_atom": 0, "magnetic_order_without_4f_moments": "none"}, "notes_on_the_results": {"notes": ["The plasma frequency is 5.21 eV in the ab plane and 6.86 along c, with a root mean square of 5.81. On their own k-mesh, these sums have 0.60 states per eV and atom at the Fermi level.", "The resistivity times λ is 14.1 × 10⁻¹⁶ Ω m² in the ab plane and 7.84 along c, with a harmonic mean of 11.1.", "The remaining notes are on the crystal's structure and ground state.", "The crystal's relaxation began in space group P-3m1 with 3 atoms in the primitive cell, and ended within 0.03 Å of the higher symmetry of space group P6/mmm."]}, "run_times": {"this_property": ["Our DFT code, r²SCAN single point with band energies, 3 runs (3 atoms, 768 k-points): from 8 s (bands at 119 k-points) to 12 s (bands at 320 k-points) on 4 vCPUs (AMD EPYC), summing to 30 s.", "BoltzTraP2, band interpolation and Boltzmann transport, 2 runs (3 atoms, 4 bands): 13 s (358 irreducible k-points) and 14 s (119 irreducible k-points) on 4 vCPUs (AMD EPYC).", "Together these used 3.8 vCPU-minutes."]}}